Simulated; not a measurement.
{"formula": "HfZr3O8", "space_group": "I-42m", "property": "barrier to an ion's migration", "of": {"ion": "O", "charge": -2, "mechanism": "vacancy", "path": "the easiest that leads in all three directions"}, "method": {"name": "r²SCAN in a supercell, on paths from nudged elastic bands in the learned potential PET-MAD", "program": "The DFT code, with UPET 0.3.1 and ASE 3.30 for the paths", "known_error": "For doubly charged ions in crystals without moments we have compared only four barriers with measurements, which plain r²SCAN missed by 0.1 to 0.3 eV, three of them too low."}, "notes": ["The barrier is the least energy, above the lowest form of one isolated vacancy, at which the hops that were found join into one network in three directions. The energy to make the vacancy, its binding to other defects, and zero-point motion are left out.", "The supercell has 96 atoms and repeats every 10.2 Å, with the crystal's lattice held. The vacancy is made by removing O²⁻, against a uniform background charge, so no polaron goes with it.", "The potential's own values come from structures that the learned potential PET-MAD relaxed and DFT didn't. The potential was trained on r²SCAN, and has no notion of charge.", "An element's sites are numbered in the order in which the structure lists them.", "Fixed settings of the search for hops, unless a run says otherwise: BFGS relaxes the defect's forms to 0.015 eV/Å or for 150 steps, whichever comes first. A band starts with 5 to 9 images between its ends, and has springs of 1 eV/Å² and the improved tangent. FIRE moves it to 0.3 eV/Å or for 25 steps, and then, with its top image climbing and looser limits for the others, to 0.04 eV/Å or for 80 steps. A band that passes a resting place is split there. A top image that hasn't settled is then moved on its own, by BFGS. A hop is given up if its ends relax to other places, if over 0.12 eV/Å is left on its top image, or if an atom jumps over 2.2 Å between images. In a larger cell BFGS relaxes each form and saddle to 0.01 eV/Å or for 110 steps, with a saddle kept from moving along its band. Any band still running 120 minutes into the search is stopped, and so is any relaxation at 180 minutes.", "Fixed settings of DFT's correction of a hop: it takes up to 10 quasi-Newton steps, which start from the potential's force constants and move no atom over 0.2 Å. They end once the next is predicted to change the energy by under 0.02 eV, or 0.06 after the last that is allowed, and that change is added. A saddle whose first forces reach 0.15 eV/Å (rms) is also tested by a step off it, if any step is left.", "The values leave out spin–orbit coupling.", "The remaining notes are on the crystal's structure and ground state.", "The gap in r²SCAN is typically 20 to 30% too narrow, by our tests."], "caution": "Some of these results are doubtful; see the notes after them.", "values": {"barrier_in_all_three_directions_eV": 0.56, "hops_calculated_in_DFT": [{"between": "O1 and O2", "length_Å": 2.6, "direction": "in the bc plane", "saddle_above_the_lowest_form_eV": 0.48}, {"between": "O1 and O2", "length_Å": 2.6, "direction": "along c", "saddle_above_the_lowest_form_eV": 0.55}, {"between": "O1 and O2", "length_Å": 2.62, "direction": "along c", "saddle_above_the_lowest_form_eV": 0.56}], "energy_above_the_lowest_form_eV": {"O1": 0.0, "O2": 0.03}, "neighbours_of_the_moving_ion": {"at_the_limiting_saddle": "2 Zr at 1.99 Å and 6 O at 2.61 to 2.92 Å", "nearest_other_atom_there": "Zr at 2.87 Å", "nearest_Zr_there_had_they_not_moved": "1.84 Å", "nearest_Zr_when_it_is_on_its_lattice_site": "3 at 2.07 to 2.39 Å"}, "by_the_learned_potential_alone": {"barrier_in_all_three_directions_without_size_correction_eV": null, "energies_along_the_limiting_hop_without_size_correction_eV": [0.0, 0.14, 0.4, 0.54, 0.36, 0.14, 0.02], "limiting_hop_bows_by_Å": 0.3}}, "structure": {"cell": {"a": 5.084, "c": 10.444}, "sites": [["Hf", "2a", 0, 0, 0], ["Zr", "2b", 0, 0, 0.5], ["Zr", "4d", 0, 0.5, 0.25], ["O", "8i", 0.2487, 0.2487, 0.098], ["O", "8i", 0.2501, 0.2501, 0.8487]], "relaxed_in": "r²SCAN", "starting_structure": "an ordered model of a disordered alloy, made by putting other elements into a structure from the Materials Project or the Crystallography Open Database and relaxing it with the learned potential PET-OMat"}, "ground_state": {"method": "r²SCAN", "program": "dft", "energy_above_hull_meV_per_atom": 32, "magnetic_order": "none"}, "notes_on_the_results": {"notes": ["As the potential relaxes it in this supercell, without DFT, the vacancy is lowest at O1. It is 0.02 eV higher at O2.", "The barrier isn't corrected for the strain between the defect and its periodic copies, which is often worth 0.1 eV. The potential's correction, from a cell of 192 atoms (12.7 Å), wasn't applied, since its energies, on structures that it relaxed and DFT didn't, shift there against each other by up to 0.29 eV, which is more than strain would explain, so the cell's size may matter more than usual.", "On the potential's vacancy and saddle, r²SCAN found forces of 0.08 eV/Å (rms). Relaxing them in r²SCAN moved atoms by up to 0.06 Å. That took 1 step for the vacancy and 1 step for the saddle.", "The easiest path, which crosses the crystal in the ab plane, takes 0.52 eV, by a calculation that rests partly on structures which only the potential relaxed.", "The potential's own barrier has no value, since the top of a hop that may decide the barrier changes from 0.54 to 0.71 eV between supercells of 96 and 192 atoms. Taken as they stand, its energies give 0.54 eV in this supercell.", "In the supercell the potential has 0.53 eV for the saddle that limits its own easiest path, and on the same structures, with no atom moved, a second potential, PET-OMat, has 0.52 eV.", "The search follows a limited number of forms and hops, and can miss a lower path. Of 13 candidate hops, 7 were followed to a saddle."]}, "run_times": {"this_property": ["The learned potential PET-MAD, relaxations and nudged elastic bands for a vacancy's hops (95 atoms, at least 7 paths, minima and saddles relaxed again with 191 atoms): 9.7 min on 16 vCPUs (Intel Xeon).", "The learned potential PET-MAD, finite-difference Hessian to precondition DFT's steps, 5 runs (95 atoms): 93 s to 1.8 min each on 4 vCPUs (Intel Xeon), summing to 8.1 min.", "r²SCAN single point, 10 runs (95 atoms, 1 k-point, charged cell): 19 to 50 s each on 4 vCPUs, summing to 4.9 min.", "Together these used 3.5 vCPU-hours."]}}